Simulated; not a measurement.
{"title": "Oxidant's insertion, on α-cristobalite SiO₂(101) with 4.9 single silanols per nm²: first AlMe₂(OiPr) monomer binds at O–H and loses Me as CH₄; and in this step O₃ enters the grafted atom's bond to Me", "sort": "oxidant's insertion", "process": "Steps of this sort occur in a co-reactant's half-cycle of atomic layer deposition. These molecules and this surface are one of many combinations that were calculated for comparison, and need not be a working process.", "equation": "O–AlMe(OiPr)* + O₃ → O–Al(OiPr)(OOOMe)*", "notation": "A star marks what is bound to the surface. The atoms before a grafted atom count the surface's hydrogens that its ligands have taken, and it may be bonded to more. Me is methyl and OiPr is isopropoxo.", "surface": "α-cristobalite SiO₂(101) with 4.9 single silanols per nm², carrying the product of O–H* + AlMe₂(OiPr) → O–AlMe(OiPr)* + CH₄. Its Al atom is bonded to one O and one OH of the face's own", "molecules": ["AlMe₂(OiPr), isopropoxodimethylaluminium (DMAI)", "O₃, ozone"], "series": [{"series": "on several surfaces: first AlMe₂(OiPr) monomer binds at X–H and loses Me as CH₄; and in this step O₃ enters the grafted atom's bond to Me", "what_changes": "the surface", "here": "α-cristobalite SiO₂(101) with 4.9 single silanols per nm²"}, {"series": "on α-cristobalite SiO₂(101) with 4.9 single silanols per nm²: first a precursor of Al binds at O–H and loses Me as CH₄; and in this step O₃ enters the grafted atom's bond to Me", "what_changes": "the rest of the precursor", "here": "AlMe₂(OiPr) monomer"}], "method": {"slab": "The slab was cut from the bulk crystal, with two sheets of tetrahedra. Its lowest layers are held at the bulk's places, and their cut bonds are capped with H. Its top was annealed with the learned potential PET-MAD-S 1.6, and r²SCAN+rVV10 then chose among several forms. The cell has r²SCAN+rVV10's own lattice constants. For this record DFT relaxed all but the 40 held atoms of the slab's 127 (AlSi₃₂C₄H₂₅O₆₅), in a periodic cell of 12.86 by 12.86 Å at 99° (1.63 nm²) that is 25 Å high.", "dft": "Plane-wave PAW DFT in our DFT code, with a cutoff of 540 eV (around which the plane waves fade out), the Γ point alone, Gaussian smearing of 0.01 eV and a dipole correction. Each gas is one molecule in a box, at the same cutoff. Structures were converged on r²SCAN+rVV10's own forces, to 0.03 eV/Å unless a doubt says otherwise, by our optimiser, in which a learned potential only chooses the next point. Each energy is then a single point with a search for lower electronic states, magnetic ones included. The values in HSE06-D3(BJ), rev-vdW-DF2 and RPBE are such single points on r²SCAN+rVV10's structures, and not those methods' own minima or saddles. RPBE has no dispersion term, so can put a state that dispersion binds, as it does a large adsorbed molecule, far too high.", "search": "Paths were searched with the potential PET-MAD (PET-MAD-S 1.6, learned from r²SCAN without spin), with D3(BJ) added. From 1 choice of reacting atoms it relaxed 220 poses with the bonds half made, tried to climb from 12 of them to saddles, and drove the bonds from 20 other starts, and found 21 paths, repeats included. A second learned potential made 118 further searches for saddles and relaxed 200 poses of the adsorbed gas. The path that is given began as the second potential's proposal. 3 of the lowest paths were then tried in DFT. The record gives one that runs downhill from the gas if there is one, and otherwise the lowest, preferring those without side reactions. Each saddle has a negative curvature in DFT, and was followed down on both sides. A lower path, or another reaction altogether, may exist. Any barrier between the gas and the path's start wasn't searched for in DFT.", "zero_point_terms": "They are harmonic, from the vibrations of 12 atoms at and around the reacting bonds, with all the others held. Each is for r²SCAN+rVV10's own states, and needn't suit a method whose value is between others."}, "known_errors": ["This sort of step hasn't been checked against measurements. Where 17 of our saddles' energies from the gas were set against experiments, mostly for small molecules on silicon and metals, r²SCAN+rVV10 was off by 0.38 eV on average (70% of their mean size), and too low in 16. On the same structures the error was 0.30 eV (55%) in rev-vdW-DF2, 0.28 eV (51%) in RPBE.", "In 97 random steps of this kind, searched with one potential, a second search with twice the tries found a path more than 0.1 eV lower, or one with no barrier, in 16, where barriers averaged 0.9 eV. Three slower ones hadn't ended, and neither search can find a mechanism that wasn't among its routes.", "On our structures, mostly of non-metals, VASP's single points repeated 133 of r²SCAN+rVV10's barriers to 0.008 eV on average (1% of their mean size), and 159 reaction energies to 0.012 eV (1%). A finer k-mesh moved such values by under 0.01 eV on average (under 1%), and by 0.17 eV at most.", "Energies are electronic ones, extrapolated to no smearing, with no zero-point, thermal or entropy terms and no spin–orbit coupling. They hold for this slab and coverage, and the slab's size wasn't varied for this case."], "doubts": ["Ozone is partly a diradical, which one determinant describes poorly, so its barriers are less sure than the others'.", "Some of these results are doubtful; see the notes after them."], "reacting_bonds": {"site_and_mechanism": "with an end oxygen going to each atom", "bonds_to_form": ["Al112–O128", "C113–O130"], "bonds_to_break": ["Al112–C113"]}, "outcome": "One saddle was found on the path.", "values": [{"quantity": "barrier", "definition": "The energy of the saddle less that of intermediate 1.", "eV": {"r²SCAN+rVV10": 0.07, "HSE06-D3(BJ)": 0.14, "rev-vdW-DF2": 0.05, "RPBE": 0.04}, "agreement": "The slab's 3 methods with dispersion span 0.09 eV.", "zero_point_term_to_add_eV": {"r²SCAN+rVV10": 0.0}}, {"quantity": "saddle's energy from the gas", "definition": "The energy of the saddle less that of the reactants apart. It's negative where the saddle lies below the gas's level.", "eV": {"r²SCAN+rVV10": -0.25, "HSE06-D3(BJ)": 0.01, "rev-vdW-DF2": -0.18, "RPBE": 0.26}, "agreement": "The slab's 3 methods with dispersion lie on both sides of zero, and span 0.26 eV, or 104% of r²SCAN+rVV10's value. RPBE, without dispersion, has the opposite sign to r²SCAN+rVV10.", "zero_point_term_to_add_eV": {"r²SCAN+rVV10": 0.02}}, {"quantity": "reverse barrier", "definition": "The energy of the saddle less that of the path's end.", "eV": {"r²SCAN+rVV10": 3.25, "HSE06-D3(BJ)": 3.38, "rev-vdW-DF2": 3.01, "RPBE": 2.76}, "agreement": "The slab's 3 methods with dispersion span 0.37 eV, or 11% of r²SCAN+rVV10's value.", "zero_point_term_to_add_eV": {"r²SCAN+rVV10": -0.15}}, {"quantity": "largest rise", "definition": "Each method's own largest rise from one state to a later one, between the reactants and the products, among the states that it calculated. In r²SCAN+rVV10 it's from intermediate 1 to the saddle.", "eV": {"r²SCAN+rVV10": 0.07, "HSE06-D3(BJ)": 0.14, "rev-vdW-DF2": 0.05, "RPBE": 0.26}, "agreement": "The slab's 3 methods with dispersion span 0.09 eV.", "zero_point_term_to_add_eV": {"r²SCAN+rVV10": 0.0}}, {"quantity": "adsorption energy", "definition": "The energy of intermediate 1 less that of the reactants apart. It's negative where the gas binds, before it reacts. Only places near the reacting sites were searched.", "eV": {"r²SCAN+rVV10": -0.32, "HSE06-D3(BJ)": -0.13, "rev-vdW-DF2": -0.24, "RPBE": 0.22}, "agreement": "The slab's 3 methods with dispersion agree on the sign, and span 0.19 eV, or 59% of r²SCAN+rVV10's value. RPBE, without dispersion, has the opposite sign to r²SCAN+rVV10.", "zero_point_term_to_add_eV": {"r²SCAN+rVV10": 0.03}}, {"quantity": "reaction energy", "definition": "The energy of the path's end less that of the reactants apart. It's negative where the step releases energy. The product is the minimum in which this path ends, and may not be the lowest.", "eV": {"r²SCAN+rVV10": -3.5, "HSE06-D3(BJ)": -3.38, "rev-vdW-DF2": -3.19, "RPBE": -2.5}, "agreement": "The slab's 3 methods with dispersion agree on the sign, and span 0.31 eV, or 9% of r²SCAN+rVV10's value. RPBE, without dispersion, has the same sign as r²SCAN+rVV10.", "zero_point_term_to_add_eV": {"r²SCAN+rVV10": 0.18}}], "rate_constants": {"about": "log₁₀ of rates in s⁻¹ over one saddle at one site, by harmonic transition-state theory. Each takes its method's energies, and r²SCAN+rVV10's quantum vibrations of the atoms that the zero-point terms cover, with those under 50 cm⁻¹ raised to that. The spread is that of the methods with dispersion. It isn't the whole error, since tunnelling, other paths, anharmonic motion and the other atoms' entropy are left out. None is given where a barrier is too low for the theory, or from a molecule that the method binds by under 3kT. They haven't been checked against measurements, and aren't rates of growth or etching.", "tables": [{"of": "From the gas over the saddle. It's for a free site and an ideal gas at 1 Torr, and holds while adsorbed molecules mostly desorb again. None is given where they would mostly fill the site.", "rates": [{"celsius": 100, "log10_per_second": {"r²SCAN+rVV10": 4.5, "HSE06-D3(BJ)": 1.0, "rev-vdW-DF2": 3.6, "RPBE": -2.4}, "spread_in_decades": 3.5}, {"celsius": 200, "log10_per_second": {"r²SCAN+rVV10": 4.0, "HSE06-D3(BJ)": 1.2, "rev-vdW-DF2": 3.2, "RPBE": -1.5}, "spread_in_decades": 2.8}, {"celsius": 300, "log10_per_second": {"r²SCAN+rVV10": 3.7, "HSE06-D3(BJ)": 1.4, "rev-vdW-DF2": 3.1, "RPBE": -0.8}, "spread_in_decades": 2.3}, {"celsius": 400, "log10_per_second": {"r²SCAN+rVV10": 3.5, "HSE06-D3(BJ)": 1.5, "rev-vdW-DF2": 3.0, "RPBE": -0.3}, "spread_in_decades": 2.0}]}, {"of": "From intermediate 1 over the saddle. The molecule can desorb instead, so this doesn't rank gases by how readily they react.", "rates": [{"celsius": 100, "log10_per_second": {"r²SCAN+rVV10": 10.9, "HSE06-D3(BJ)": 10.0, "rev-vdW-DF2": 11.1, "RPBE": null}, "spread_in_decades": 1.1}, {"celsius": 200, "log10_per_second": {"r²SCAN+rVV10": 11.1, "HSE06-D3(BJ)": null, "rev-vdW-DF2": 11.3, "RPBE": null}}, {"celsius": 300, "log10_per_second": {"r²SCAN+rVV10": 11.2, "HSE06-D3(BJ)": null, "rev-vdW-DF2": 11.4, "RPBE": null}}, {"celsius": 400, "log10_per_second": {"r²SCAN+rVV10": 11.3, "HSE06-D3(BJ)": null, "rev-vdW-DF2": 11.5, "RPBE": null}}]}, {"of": "Backwards from the path's end over the saddle.", "rates": [{"celsius": 100, "log10_per_second": {"r²SCAN+rVV10": -27.9, "HSE06-D3(BJ)": -29.7, "rev-vdW-DF2": -24.6, "RPBE": -21.3}, "spread_in_decades": 5.1}, {"celsius": 200, "log10_per_second": {"r²SCAN+rVV10": -18.8, "HSE06-D3(BJ)": -20.3, "rev-vdW-DF2": -16.2, "RPBE": -13.6}, "spread_in_decades": 4.1}, {"celsius": 300, "log10_per_second": {"r²SCAN+rVV10": -12.9, "HSE06-D3(BJ)": -14.1, "rev-vdW-DF2": -10.7, "RPBE": -8.6}, "spread_in_decades": 3.4}, {"celsius": 400, "log10_per_second": {"r²SCAN+rVV10": -8.7, "HSE06-D3(BJ)": -9.7, "rev-vdW-DF2": -6.9, "RPBE": -5.0}, "spread_in_decades": 2.8}]}]}, "notes": ["Where two minima follow each other on the path, the saddle between them wasn't located. They can differ in conformation or in bonding.", "A separate search over sites and conformers found no product of this equation alone that lies more than 0.05 eV below this path's."], "states": {"about": "All of these are r²SCAN+rVV10's, unless a key names another method. An atom's number is its place in the cell, and a bonded neighbour is any atom within about 1.3 times the sum of the covalent radii, which at a saddle can be a mere contact. Energies count from the surface before the step, with any arriving gas far away. An imaginary wavenumber is from DFT's curvature along a direction that the optimiser's model gave, so its size is a lower limit. Stiff vibrations are the harmonic ones above 1300 cm⁻¹, of the atoms around the reacting bonds alone. Atoms' moments are Hirshfeld's. A slab's gap and edges are those of the whole thin slab at its k-points, surface states and underside included, so they aren't the material's own. Where a molecule has no bound empty level, its LUMO is a state of its box. The dipole is the whole cell's, and is positive where its positive end is on top.", "in_order": [{"state": "the surface before the step", "is": "a minimum", "lengths_Å": {"Al112–C113": 1.94}, "stiff_vibrations_per_cm": [1450, 1453, 3014, 3078, 3086, 3659], "bonded_neighbours_Å": {"Al112": "O98 1.73, O120 1.74, O104 1.99, C113 1.94", "C113": "H115 1.09, H116 1.09, H114 1.09, Al112 1.94"}, "bader_charges_e": {"Al112": 2.52, "C113": -0.74}, "gap_eV": {"r²SCAN+rVV10": 5.28, "HSE06-D3(BJ)": 6.23}, "band_edges_from_the_vacuum_eV": {"r²SCAN+rVV10": {"highest_filled": -6.73, "lowest_empty": -1.45}, "HSE06-D3(BJ)": {"highest_filled": -7.49, "lowest_empty": -1.26}}, "dipole_e_Å": 0.06}, {"state": "the arriving gas", "is": "a molecule of O₃", "bonded_neighbours_Å": {"O128": "O129 1.27", "O130": "O129 1.27"}, "bader_charges_e": {"O128": -0.1, "O130": -0.1}, "moments_muB": {"molecule": 0.0, "O128": 0.34, "O130": -0.34}, "homo_lumo_gap_eV": {"r²SCAN+rVV10": 2.37, "HSE06-D3(BJ)": 4.42}}, {"state": "the path's start", "is": "a minimum", "energy_eV": -0.32, "lengths_Å": {"Al112–O128": 3.65, "C113–O130": 3.57, "Al112–C113": 1.94}}, {"state": "intermediate 1", "is": "a minimum", "energy_eV": -0.32, "lengths_Å": {"Al112–O128": 2.86, "C113–O130": 4.35, "Al112–C113": 1.94}, "stiff_vibrations_per_cm": [1447, 1453, 3004, 3074, 3094, 3645], "bonded_neighbours_Å": {"Al112": "O98 1.73, O120 1.74, O104 2.00, C113 1.94", "C113": "H115 1.09, H116 1.09, H114 1.10, Al112 1.94", "O128": "O129 1.27", "O130": "O129 1.26"}, "bader_charges_e": {"Al112": 2.52, "C113": -0.74, "O128": -0.16, "O130": -0.12, "sum over the atoms from the gas": -0.08}, "moments_muB": {"cell": 0.0, "O130": -0.27, "O128": 0.25}, "gap_eV": {"r²SCAN+rVV10": 1.18, "HSE06-D3(BJ)": 2.7}, "dipole_e_Å": 0.03}, {"state": "the saddle", "is": "a saddle", "energy_eV": -0.25, "lengths_Å": {"Al112–O128": 2.24, "C113–O130": 3.39, "Al112–C113": 1.96}, "angles_deg": {"C113–Al112–O128": 92, "Al112–C113–O130": 66}, "imaginary_wavenumber_per_cm": 36, "stiff_vibrations_per_cm": [1438, 1455, 2997, 3069, 3096, 3695], "bonded_neighbours_Å": {"Al112": "O98 1.73, O120 1.75, O104 2.10, O128 2.24, C113 1.96", "C113": "H115 1.09, H116 1.10, H114 1.10, Al112 1.96", "O128": "O129 1.30, Al112 2.24", "O130": "O129 1.25"}, "bader_charges_e": {"Al112": 2.53, "C113": -0.71, "O128": -0.27, "O130": -0.09, "sum over the atoms from the gas": -0.14}, "moments_muB": {"cell": 0.0, "O130": -0.14, "O128": 0.12}, "gap_eV": {"r²SCAN+rVV10": 0.64, "HSE06-D3(BJ)": 1.9}, "dipole_e_Å": 0.18}, {"state": "intermediate 2", "is": "a minimum", "energy_eV": -3.27, "lengths_Å": {"Al112–O128": 1.75, "C113–O130": 1.42, "Al112–C113": 4.16}, "stiff_vibrations_per_cm": [1430, 1462, 1494, 3024, 3104, 3119, 3648], "bonded_neighbours_Å": {"Al112": "O98 1.71, O120 1.72, O128 1.75, O104 1.95", "C113": "H116 1.09, H114 1.09, H115 1.09, O130 1.42", "O128": "O129 1.46, Al112 1.75", "O130": "C113 1.42, O129 1.43"}, "bader_charges_e": {"Al112": 2.58, "C113": 0.51, "O128": -0.81, "O130": -0.56, "sum over the atoms from the gas": -1.47}, "gap_eV": {"r²SCAN+rVV10": 4.69, "HSE06-D3(BJ)": 5.97}, "dipole_e_Å": -0.08}, {"state": "the path's end", "is": "a minimum", "energy_eV": -3.5, "lengths_Å": {"Al112–O128": 1.79, "C113–O130": 1.42, "Al112–C113": 4.09}, "stiff_vibrations_per_cm": [1434, 1457, 1505, 2815, 3033, 3122, 3129], "bonded_neighbours_Å": {"Al112": "O98 1.71, O120 1.72, O128 1.79, O104 1.88", "C113": "H115 1.09, H116 1.09, H114 1.09, O130 1.42", "O128": "O129 1.41, Al112 1.79", "O130": "C113 1.42, O129 1.50"}, "bader_charges_e": {"Al112": 2.58, "C113": 0.5, "O128": -0.74, "O130": -0.66, "sum over the atoms from the gas": -1.46}, "gap_eV": {"r²SCAN+rVV10": 4.26, "HSE06-D3(BJ)": 6.08}, "dipole_e_Å": 0.26}]}, "structures": {"about": "Positions in Å of the reacting groups and the atoms that hold them, with the vacuum along +z. The slab is periodic in its plane, so two bonded atoms may be printed a cell apart. The minima and saddles are r²SCAN+rVV10's.", "the path's start": "O98 1.61 11.28 13.83; O104 4.57 11.45 14.07; Al112 2.84 11.59 15.02; C113 3.12 10.28 16.42; H114 3.31 9.28 16.00; H115 2.25 10.19 17.06; H116 3.97 10.52 17.07; O120 2.80 13.29 15.36; O128 -0.55 12.88 15.52; O129 -1.00 11.71 15.27; O130 -0.35 10.74 15.74", "the saddle": "O98 1.62 11.32 13.78; O104 4.54 11.54 14.11; Al112 2.69 11.63 15.11; C113 3.32 10.28 16.39; H114 3.54 9.35 15.86; H115 2.61 10.03 17.18; H116 4.24 10.61 16.88; O120 2.80 13.36 15.33; O128 0.79 11.94 16.25; O129 -0.20 11.11 16.12; O130 0.04 10.01 15.57", "the path's end": "O98 1.71 11.21 13.88; O104 4.61 11.75 14.17; Al112 2.90 11.79 14.95; C113 6.06 10.26 17.05; H114 7.09 10.52 16.82; H115 6.01 9.35 17.66; H116 5.56 11.09 17.55; O120 2.60 13.42 15.44; O128 3.36 10.88 16.42; O129 4.01 9.70 15.99; O130 5.46 10.01 15.78"}, "notes_on_the_results": {"doubts": ["Another proposed path, which might be lower, came to nothing in DFT. The path has a hump, at which no saddle was found.", "One of the potential's lowest adsorbed complexes reacted as DFT relaxed it, by this step or another, so there may be a way with no barrier, or a deeper well before the saddle."]}, "run_times": ["search for the lowest product with the learned potential PET-MAD and D3(BJ), 2 runs (130 to 132 atoms): 644 to 746 s each on 16 vCPUs (AMD EPYC).", "first guesses at the step's saddles with the learned potential PET-MAD and D3(BJ), 2 runs (130 to 132 atoms): 343 to 565 s each on 16 vCPUs (AMD EPYC).", "relaxations with a learned potential, and not DFT, 3 runs (127 to 130 atoms): 47 to 65 s each on one shared H100.", "checks of the proposed structures with the learned potential PET-MAD and D3(BJ), 3 runs (130 to 132 atoms): 37 to 371 s each on 8 vCPUs (AMD EPYC, Intel Xeon).", "r²SCAN+rVV10 relaxation in our DFT code, with the learned potential PET-MAD choosing the steps, 14 runs (112 to 130 atoms): 32 to 882 s each on 16 vCPUs (AMD EPYC).", "r²SCAN+rVV10 single point in our DFT code, with a search for lower electronic states, 19 runs (112 to 130 atoms): 43 to 295 s each on 16 vCPUs (AMD EPYC, Intel Xeon).", "r²SCAN+rVV10 relaxation of a molecule in our DFT code, with the learned potential PET-MAD choosing the steps, 3 runs (3 to 20 atoms): 18 to 55 s each on 8 vCPUs (AMD EPYC).", "r²SCAN+rVV10 single point of a molecule in our DFT code, with a search for lower electronic states, 3 runs (3 to 20 atoms): 31 to 55 s each on 8 vCPUs (AMD EPYC).", "search for the step's paths with the learned potential PET-MAD and D3(BJ) (130 atoms): 5,848 s on 16 vCPUs (AMD EPYC).", "searches for saddles and their ends with a learned potential, and not DFT, 3 runs (130 atoms): 18 to 196 s each on one shared H100.", "turning groups about their bonds, with no energies: 3 s on 4 vCPUs (AMD EPYC).", "r²SCAN+rVV10 search for saddles and their ends in our DFT code, with the learned potential PET-MAD choosing the steps (130 atoms): 16,381 s on 16 vCPUs (AMD EPYC).", "rev-vdW-DF2 single point of a molecule in our DFT code, with a search for lower electronic states (3 atoms): 19 s on 8 vCPUs (AMD EPYC).", "RPBE single point of a molecule in our DFT code, with a search for lower electronic states (3 atoms): 10 s on 8 vCPUs (AMD EPYC).", "HSE06-D3(BJ) single point of a molecule in our DFT code, with a search for lower electronic states (3 atoms): 12 s on 8 vCPUs (AMD EPYC).", "rev-vdW-DF2 single point in our DFT code, with a search for lower electronic states (127 atoms): 57 s on 16 vCPUs (AMD EPYC).", "RPBE single point in our DFT code, with a search for lower electronic states (127 atoms): 51 s on 16 vCPUs (AMD EPYC).", "HSE06-D3(BJ) single point in our DFT code, with a search for lower electronic states (127 atoms): 27 s on one H200.", "rev-vdW-DF2 single points on 4 structures in our DFT code, with a search for lower electronic states (130 atoms): 338 s on 16 vCPUs (AMD EPYC).", "RPBE single points on 4 structures in our DFT code, with a search for lower electronic states (130 atoms): 177 s on 16 vCPUs (AMD EPYC).", "HSE06-D3(BJ) single points on 4 structures in our DFT code, with a search for lower electronic states (130 atoms): 69 s on one H200.", "r²SCAN+rVV10 force constants by finite differences in our DFT code, 5 runs (127 to 130 atoms): 464 to 3,453 s each on 16 vCPUs (AMD EPYC, Intel Xeon).", "r²SCAN+rVV10 force constants by finite differences in our DFT code (3 atoms): 103 s on 8 vCPUs (AMD EPYC)."]}